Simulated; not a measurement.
{"material": "amorphous SiO₂/largely crystalline HfO₂ with an oxide layer of 50% Bi and 50% Zr", "family": "dipole layers between amorphous silica and largely crystalline hafnia", "design": {"dopant": "Bi", "codopant": "Zr", "share": 50}, "added_cations_1e14_per_cm2": {"Bi": 3.63, "Zr": 3.63}, "method": "Learned potentials made this structure. NEP89 quenched the two films, and PET-MAD relaxed them, and then, with every mass set to 25 u, melted the middle of the stack at 5000 K, held it at 3200 K for 4.5 ps, cooled it to 1400 K in 9 ps and then to 100 K, and relaxed it. r²SCAN at 500 eV (PAW, Γ point, dipole correction) then relaxed it for up to 12 steps, towards 0.12 eV/Å. Atoms tagged 0 stayed where the potentials put them, and those tagged 2 moved as one body. The undoped stacks' and crystalline oxides' values were calculated beforehand in the DFT code, with the same PAW files. A threshold shift is the vacuum step of a blank, which is the same stack with a layer of HfO₂, less this stack's.", "check_against_measurements": "This method missed its check: for six elements, differences between mean shifts were 0.32 V off, where 0.25 was allowed and predicting no change gives 0.44. That supports a large change's direction, and not its size. The other quantities are unchecked. No measured shift was compared for Bi. No measured shift was compared for Zr.", "limits": "There is no silicon channel, gate metal or fixed charge, and the layer was put at the interface by hand. The potentials have no explicit long-range electrostatics. PET-MAD's energies favour large dipoles more than r²SCAN's do, so it probably exaggerates differences between layers. The slab's free faces can set its gap. The melt's height is fixed by an assumed volume for each oxide, which the added thickness mostly repeats.", "note": "This is one small glass. Its step scatters from glass to glass by 0.6 to 1.2 V, depending on the layer, so only the mean of many is a prediction. A state's shares are as the DFT code divides it among the atoms, and another division would give other shares.", "zero_of_the_shifts": "The blank only adds HfO₂ to HfO₂, which should shift nothing, yet its vacuum step lies 0.26 ± 0.05 V from that of the stack with no layer, for an unknown cause. So the zero of these shifts is unsure by about that much, and those from the blank were mostly more negative than the measured ones.", "threshold_shift_of_all_cells_V": {"mean": -0.333, "standard_error": 0.068, "cells": 127, "mean_from_the_stack_with_no_layer": -0.069}, "r2SCAN": {"vacuum_step_hafnia_less_silica_eV": -0.999, "slab_gap_eV": 3.623, "highest_filled_state_shares": {"Si": 0.0, "O": 0.95, "Hf": 0.05, "Bi": 0.0, "Zr": 0.0}, "lowest_empty_state_shares": {"Si": 0.01, "O": 0.4, "Hf": 0.08, "Bi": 0.31, "Zr": 0.2}, "threshold_shift_V": -1.403, "largest_force_left_eV_per_angstrom": 0.067, "dopants": {"Bi": {"effective_coordination_number": 3.79, "oxygen_bond_angstrom": 2.226, "share_of_its_oxygens_on_Si": 0.44, "share_of_its_oxygens_on_Hf": 0.44}, "Zr": {"effective_coordination_number": 5.46, "oxygen_bond_angstrom": 2.096, "share_of_its_oxygens_on_Si": 0.38, "share_of_its_oxygens_on_Hf": 0.52}}, "Si_O_Si_bridges": 41, "oxygens_on_one_Si": 14, "O_O_bonds": 0}, "structure_from_the_learned_potentials": {"cell_angstrom": [10.5, 10.5, 29.0], "elements": "Si O O O O O Si Si Si O O Si O O O O Si O Si O O Si Si O O O Si O O Si O O Si Si O Si O Si O O Si Si Si O O O O O Si O O O O O O O O O Si O O O Si O Si O Si O O O Si O Hf Hf Hf O O O O O O O O O O O O Hf Hf Hf O O Hf Hf Hf O Hf Hf O Hf Hf O O O O O Hf O O O Hf Hf O Hf O O O Hf O Hf O O O O O O O O Hf O O O O O O Hf Hf Hf O Hf O O O O O O O Bi O O O O Bi O Bi Bi Zr O Zr O O O Zr O Zr O", "tags": "1110001011101001010110000001010001111000110010010101001010110110100101012222112221122111111211222121212111221111211122122111122222122121222111221111111111111111111111", "positions_angstrom": [[8.494, 4.931, 11.004], [9.232, 4.973, 9.571], [4.624, 10.221, 9.935], [1.648, 9.165, 5.473], [3.771, 7.743, 5.096], [7.476, 1.032, 5.736], [6.532, 1.02, 14.159], [8.667, 5.42, 8.15], [6.416, 5.335, 14.215], [1.34, 2.384, 11.626], [4.854, 2.581, 11.02], [5.131, 8.196, 5.883], [3.031, 4.605, 16.172], [7.151, 5.95, 8.03], [3.136, 3.356, 7.039], [5.32, 7.095, 11.523], [9.757, 3.975, 6.127], [7.478, 3.62, 11.06], [4.71, 3.02, 7.011], [2.863, 0.774, 13.937], [2.612, 3.784, 9.378], [0.182, 9.459, 6.09], [2.316, 7.725, 5.792], [6.136, 0.165, 7.759], [9.752, 8.157, 5.752], [8.655, 4.036, 7.316], [6.038, 0.501, 6.199], [2.211, 10.373, 10.554], [9.465, 2.635, 5.322], [4.243, 3.499, 9.783], [4.958, 1.707, 6.073], [1.26, 6.576, 5.373], [10.224, 6.617, 5.937], [3.463, 9.31, 10.588], [6.742, 1.976, 12.817], [6.47, 2.29, 11.229], [7.732, 6.374, 10.974], [5.891, 5.716, 7.041], [1.317, 1.88, 8.34], [0.708, 3.971, 6.844], [6.143, 10.286, 9.39], [4.574, 5.647, 11.761], [0.189, 0.71, 8.499], [9.818, 6.382, 7.509], [7.345, 8.441, 15.443], [0.458, 9.828, 7.665], [9.933, 0.17, 5.374], [6.848, 1.03, 10.244], [9.016, 1.282, 6.09], [5.876, 1.707, 15.492], [6.062, 6.858, 5.867], [10.384, 0.644, 10.087], [9.345, 1.273, 7.711], [4.539, 5.926, 7.932], [3.407, 7.916, 9.686], [2.402, 7.455, 7.402], [1.727, 9.212, 14.571], [9.585, 5.311, 5.199], [1.056, 0.804, 11.22], [4.762, 4.943, 10.305], [4.741, 8.423, 7.453], [6.744, 8.783, 9.837], [1.323, 0.211, 14.067], [5.104, 2.772, 8.555], [6.799, 7.731, 11.148], [5.697, 9.625, 5.376], [1.774, 3.389, 7.91], [9.812, 4.75, 11.989], [5.662, 4.224, 6.441], [5.437, 4.952, 12.964], [3.788, 7.325, 8.209], [0.547, 0.151, 12.631], [4.28, 4.419, 23.465], [7.78, 9.671, 23.483], [6.029, 1.754, 22.368], [7.78, 0.639, 22.09], [2.658, 7.087, 20.258], [7.568, 1.204, 17.549], [6.031, 8.377, 23.852], [4.281, 3.166, 21.88], [7.783, 8.421, 21.897], [7.411, 8.616, 12.334], [6.118, 7.259, 20.305], [6.027, 5.566, 23.897], [6.026, 0.32, 23.904], [10.478, 4.972, 19.432], [8.408, 10.225, 19.503], [3.869, 9.501, 13.993], [1.126, 8.426, 16.471], [4.385, 8.036, 19.672], [3.585, 4.492, 19.191], [4.28, 0.638, 22.083], [4.463, 5.04, 17.482], [0.834, 6.993, 19.53], [4.279, 9.673, 23.48], [0.779, 0.64, 22.083], [0.779, 4.42, 23.47], [7.746, 8.433, 19.701], [4.282, 8.418, 21.896], [1.916, 0.079, 18.796], [7.778, 4.419, 23.468], [5.927, 1.78, 20.194], [2.529, 0.323, 23.901], [7.108, 3.946, 14.808], [3.718, 9.879, 19.393], [0.272, 1.21, 18.143], [2.531, 7.009, 22.377], [9.526, 3.127, 23.843], [9.629, 2.049, 20.305], [1.086, 3.532, 17.496], [8.61, 5.454, 18.46], [0.607, 3.055, 19.466], [9.532, 8.379, 23.853], [7.825, 1.621, 19.555], [5.515, 6.056, 15.364], [2.414, 9.996, 16.972], [7.78, 5.894, 22.085], [9.529, 1.757, 22.372], [5.282, 3.12, 17.817], [9.531, 7.01, 22.378], [2.531, 5.568, 23.898], [9.346, 7.13, 20.142], [3.243, 1.665, 18.005], [4.422, 6.969, 17.932], [2.277, 1.927, 20.183], [2.531, 3.127, 23.835], [0.775, 3.167, 21.886], [9.531, 0.322, 23.904], [2.53, 1.756, 22.366], [7.779, 3.167, 21.883], [9.059, 2.727, 16.078], [9.529, 5.567, 23.898], [0.781, 5.892, 22.084], [9.917, 9.339, 16.355], [0.78, 8.418, 21.896], [4.172, 2.689, 19.581], [0.78, 9.674, 23.479], [6.03, 7.01, 22.376], [6.028, 3.125, 23.837], [0.853, 5.246, 16.129], [6.641, 5.278, 17.465], [0.862, 8.857, 18.761], [4.281, 5.892, 22.079], [2.53, 8.38, 23.85], [9.469, 5.331, 16.769], [6.025, 8.952, 18.383], [0.782, 6.919, 15.163], [4.922, 10.488, 17.218], [0.42, 1.131, 15.068], [7.734, 6.136, 13.757], [8.127, 0.772, 14.55], [0.927, 4.063, 14.293], [8.646, 8.017, 13.911], [3.571, 8.911, 12.149], [2.4, 2.483, 16.174], [9.004, 2.775, 14.015], [6.304, 7.473, 16.744], [7.997, 7.362, 18.01], [1.278, 4.253, 12.363], [5.596, 10.333, 13.676], [4.64, 8.858, 15.816], [2.968, 5.384, 12.13], [7.048, 3.15, 16.761], [1.35, 6.632, 17.627], [9.429, 0.727, 16.656], [8.1, 3.476, 18.619]]}, "structure_after_r2SCAN": {"cell_angstrom": [10.5, 10.5, 29.0], "elements": "Si O O O O O Si Si Si O O Si O O O O Si O Si O O Si Si O O O Si O O Si O O Si Si O Si O Si O O Si Si Si O O O O O Si O O O O O O O O O Si O O O Si O Si O Si O O O Si O Hf Hf Hf O O O O O O O O O O O O Hf Hf Hf O O Hf Hf Hf O Hf Hf O Hf Hf O O O O O Hf O O O Hf Hf O Hf O O O Hf O Hf O O O O O O O O Hf O O O O O O Hf Hf Hf O Hf O O O O O O O Bi O O O O Bi O Bi Bi Zr O Zr O O O Zr O Zr O", "tags": "1110001011101001010110000001010001111000110010010101001010110110100101012222112221122111111211222121212111221111211122122111122222122121222111221111111111111111111111", "positions_angstrom": [[8.404, 4.869, 10.988], [9.197, 4.966, 9.581], [4.56, 10.192, 9.91], [1.648, 9.165, 5.473], [3.771, 7.743, 5.096], [7.476, 1.032, 5.736], [6.39, 0.845, 14.05], [8.667, 5.42, 8.15], [6.324, 5.173, 14.137], [1.272, 2.319, 11.604], [4.782, 2.521, 10.993], [5.131, 8.196, 5.883], [2.847, 4.408, 16.059], [7.151, 5.95, 8.03], [3.136, 3.356, 7.039], [5.23, 7.035, 11.568], [9.757, 3.975, 6.127], [7.409, 3.538, 11.008], [4.71, 3.02, 7.011], [2.683, 0.596, 13.904], [2.584, 3.773, 9.371], [0.182, 9.459, 6.09], [2.316, 7.725, 5.792], [6.136, 0.165, 7.759], [9.752, 8.157, 5.752], [8.655, 4.036, 7.316], [6.038, 0.501, 6.199], [2.148, 10.355, 10.488], [9.465, 2.635, 5.322], [4.207, 3.469, 9.771], [4.958, 1.707, 6.073], [1.26, 6.576, 5.373], [10.224, 6.617, 5.937], [3.389, 9.283, 10.552], [6.66, 1.838, 12.746], [6.398, 2.22, 11.178], [7.619, 6.297, 10.95], [5.891, 5.716, 7.041], [1.317, 1.88, 8.34], [0.708, 3.971, 6.844], [6.085, 10.224, 9.369], [4.49, 5.574, 11.749], [0.189, 0.71, 8.499], [9.818, 6.382, 7.509], [7.107, 8.32, 15.358], [0.458, 9.828, 7.665], [9.933, 0.17, 5.374], [6.797, 0.959, 10.214], [9.016, 1.282, 6.09], [5.74, 1.57, 15.355], [6.062, 6.858, 5.867], [10.315, 0.626, 10.061], [9.345, 1.273, 7.711], [4.539, 5.926, 7.932], [3.376, 7.884, 9.674], [2.402, 7.455, 7.402], [1.528, 8.985, 14.42], [9.585, 5.311, 5.199], [0.987, 0.749, 11.186], [4.713, 4.912, 10.282], [4.741, 8.423, 7.453], [6.634, 8.701, 9.807], [1.151, 0.007, 13.988], [5.104, 2.772, 8.555], [6.702, 7.662, 11.134], [5.697, 9.625, 5.376], [1.774, 3.389, 7.91], [9.697, 4.655, 11.994], [5.662, 4.224, 6.441], [5.361, 4.793, 12.881], [3.788, 7.325, 8.209], [0.422, 0.037, 12.534], [4.055, 4.16, 23.304], [7.555, 9.413, 23.323], [5.804, 1.496, 22.208], [7.555, 0.381, 21.93], [2.447, 6.841, 20.103], [7.353, 0.984, 17.419], [5.806, 8.118, 23.692], [4.056, 2.907, 21.72], [7.558, 8.162, 21.737], [7.342, 8.571, 12.28], [5.903, 7.0, 20.146], [5.802, 5.307, 23.737], [5.801, 0.062, 23.744], [10.289, 4.74, 19.286], [8.186, 9.994, 19.34], [3.709, 9.345, 13.947], [0.921, 8.201, 16.33], [4.171, 7.79, 19.527], [3.391, 4.269, 19.051], [4.055, 0.38, 21.922], [4.29, 4.819, 17.36], [0.623, 6.769, 19.393], [4.054, 9.414, 23.319], [0.554, 0.381, 21.923], [0.554, 4.162, 23.31], [7.537, 8.202, 19.564], [4.057, 8.16, 21.736], [1.7, -0.144, 18.619], [7.553, 4.16, 23.308], [5.701, 1.519, 20.039], [2.304, 0.064, 23.74], [7.048, 3.796, 14.696], [3.517, 9.63, 19.17], [0.04, 0.98, 18.018], [2.306, 6.75, 22.217], [9.301, 2.868, 23.683], [9.412, 1.8, 20.163], [0.904, 3.292, 17.357], [8.411, 5.23, 18.352], [0.383, 2.808, 19.322], [9.308, 8.12, 23.693], [7.607, 1.4, 19.419], [5.357, 5.847, 15.267], [2.145, 9.814, 16.786], [7.555, 5.636, 21.924], [9.304, 1.499, 22.212], [5.097, 2.898, 17.684], [9.306, 6.751, 22.218], [2.306, 5.309, 23.738], [9.125, 6.877, 19.993], [3.054, 1.433, 17.85], [4.23, 6.752, 17.789], [2.059, 1.68, 20.017], [2.306, 2.868, 23.675], [0.55, 2.908, 21.726], [9.306, 0.063, 23.744], [2.305, 1.497, 22.206], [7.554, 2.908, 21.723], [8.876, 2.472, 15.969], [9.304, 5.308, 23.738], [0.556, 5.633, 21.924], [9.703, 9.091, 16.193], [0.555, 8.159, 21.736], [3.962, 2.466, 19.43], [0.555, 9.415, 23.319], [5.805, 6.751, 22.216], [5.803, 2.866, 23.677], [0.659, 5.034, 16.044], [6.455, 5.054, 17.356], [0.652, 8.63, 18.609], [4.056, 5.633, 21.919], [2.305, 8.121, 23.69], [9.272, 5.086, 16.664], [5.835, 8.737, 18.293], [0.558, 6.688, 15.025], [4.795, 10.314, 17.167], [0.218, 0.904, 14.976], [7.595, 6.055, 13.713], [7.969, 0.522, 14.44], [0.789, 3.836, 14.224], [8.511, 7.934, 13.897], [3.414, 8.826, 12.091], [2.237, 2.289, 16.025], [8.914, 2.508, 13.907], [6.112, 7.271, 16.628], [7.798, 7.14, 17.868], [1.175, 4.187, 12.334], [5.407, 10.198, 13.567], [4.454, 8.69, 15.763], [2.886, 5.314, 12.113], [6.879, 2.958, 16.618], [1.168, 6.419, 17.497], [9.21, 0.478, 16.552], [7.906, 3.25, 18.494]]}, "run_times": ["melt and quench of 2 cells with the learned potential PET-MAD, 64 runs (166 atoms): 2,964 to 5,564 s each on 4 vCPUs (AMD EPYC).", "r²SCAN relaxation, 128 runs (166 atoms): 110 to 725 s each on 16 vCPUs (AMD EPYC, Intel Xeon).", "HSE06 single point, 4 runs (166 atoms): 494 to 808 s each on 16 vCPUs (AMD EPYC, Intel Xeon)."]}